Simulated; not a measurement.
{"formula": "Ta2GeB", "space_group": "P6_3/mmc", "property": "electric field gradients and quadrupole couplings", "method": {"name": "r²SCAN", "program": "dft", "known_error": "In our tests on 74 crystals, 83 quadrupole couplings of various elements lay typically 10% from the measured ones, and within 25% four times in five, though small ones can be far off."}, "notes": ["The gradients are for atoms at rest. Vzz is the tensor's principal value of largest size. A coupling is the size of eQVzz/h, for the isotope's tabulated quadrupole moment Q (Stone, IAEA, INDC(NDS)-0833, 2021).", "Spin–orbit coupling is left out, which can move the gradients at and beside Ta. In our tests it moved some heavy elements' by next to nothing, and Bi's in Bi₂Se₃ by over half."], "caution": "Some of these results are doubtful; see the notes after them.", "values": {"sites": {"Ta": {"Vzz_1e21_V_per_m2": -0.6, "asymmetry": 0.0, "isotope": "181Ta", "quadrupole_coupling_size_MHz": 46.1, "highest_NQR_line_MHz": 9.87}, "Ge": {"Vzz_1e21_V_per_m2": -12.9, "asymmetry": 0.0, "isotope": "73Ge", "quadrupole_coupling_size_MHz": 61.3, "highest_NQR_line_MHz": 10.2}, "B": {"Vzz_1e21_V_per_m2": -0.07, "asymmetry": 0.0, "Vzz_axis": "along c", "isotope": "11B", "quadrupole_coupling_size_MHz": 0.067, "highest_NQR_line_MHz": 0.034}}}, "structure": {"cell": {"a": 3.275, "c": 12.634}, "sites": [["Ta", "4f", "1/3", "2/3", 0.5974], ["Ge", "2c", "1/3", "2/3", 0.25], ["B", "2a", 0, 0, 0]], "relaxed_in": "r²SCAN", "starting_structure": "a calculated one from the Open Quantum Materials Database"}, "ground_state": {"method": "r²SCAN", "program": "dft", "energy_above_hull_meV_per_atom": 69, "magnetic_order": "none"}, "notes_on_the_results": {"notes": ["By Löwdin's projections, B's p orbital along the axis of Vzz holds 0.95 electrons, and the two across it 0.90 each on average. These counts move charge from anions to cations, so they compare only between sites with like neighbours, and to about 0.03 electron. In our tests an imbalance of under 0.2 electron followed the gradient poorly.", "At Ta and Ge, a coarser mesh of k-points may change the gradient by up to a quarter, or by 0.04 × 10²¹ V/m² where it is small."]}, "run_times": {"this_property": ["r²SCAN single point with electric field gradients (8 atoms, 4,375 k-points): 14 s on 16 vCPUs (Intel Xeon).", "r²SCAN single point with electric field gradients (8 atoms, 1,805 k-points): 33 s on 4 vCPUs (Intel Xeon).", "r²SCAN single point (8 atoms, 900 k-points): 30 s on 4 vCPUs (Intel Xeon).", "Together these used 7.9 vCPU-minutes."]}}